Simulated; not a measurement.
{"formula": "Cu2CdSiTeS3", "space_group": "Cm", "property": "shifts of the vibrations at Γ with pressure", "method": {"name": "harmonic modes at Γ, from force constants by perturbation theory in r²SCAN, in cells with 2% less and more volume, with the shape and atoms relaxed", "program": "The DFT code, with our own scripts for the modes and their slopes", "known_error": "In our tests on 14 insulators without moments, half of 62 measured slopes, all under 10 cm⁻¹ per GPa, were met within 0.4, and nine in ten within 1.1."}, "notes": ["A Grüneisen parameter is −d ln ν/d ln V, and a slope is that times the frequency over the bulk modulus, both at zero pressure and 0 K.", "In our tests, two codes' Grüneisen parameters differed by up to 0.15 for lines above 170 cm⁻¹, and mostly by up to 0.4 for those from 90 to 150, and none under 90 was compared. For a line near 90 cm⁻¹ that pressure softens fast, they were −5.9 and −4.4.", "Polar modes are taken at their transverse frequencies.", "The cell's angles change too, so the axes' changes needn't add up to the volume's.", "The values leave out spin–orbit coupling.", "The remaining notes are on the crystal's structure and ground state.", "r²SCAN puts Cu's and Ag's filled d levels too high, so such a compound's gap is typically 0.6 to 1.1 eV too narrow, and can close."], "structure": {"cell": {"a": 7.997, "b": 7.938, "c": 6.551, "beta": 125.76}, "sites": [["Cu", "4b", 0, 0.2243, 0], ["Cd", "2a", 0.4897, 0, 0.4568], ["Si", "2a", 0.9613, 0, 0.4619], ["Te", "2a", 0.3454, 0, 0.7517], ["S", "2a", 0.8821, 0, 0.7249], ["S", "4b", 0.3495, 0.2834, 0.2149]], "relaxed_in": "r²SCAN", "starting_structure": "a calculated one from the Open Quantum Materials Database"}, "values": {"highest_mode_slope_cm-1_per_GPa": 8.5, "highest_mode_gruneisen_parameter": 1.26, "least_gruneisen_parameter_of_modes_from_50_cm-1": -1.7, "modes": [{"frequency_cm-1": 54, "symmetry": "A′", "allowed_in": "Raman and infrared", "gruneisen_parameter": -1.7, "slope_cm-1_per_GPa": -1.3, "kinetic_energy_and_motion": "Cu 43%, Cd 30%"}, {"frequency_cm-1": 55, "symmetry": "A″", "allowed_in": "Raman and infrared", "gruneisen_parameter": -1.0, "slope_cm-1_per_GPa": -0.8, "kinetic_energy_and_motion": "Cd 54%, Cu 22%"}, {"frequency_cm-1": 76, "symmetry": "A″", "allowed_in": "Raman and infrared", "gruneisen_parameter": 1.2, "slope_cm-1_per_GPa": 1.2, "kinetic_energy_and_motion": "Cu 86%"}, {"frequency_cm-1": 80, "symmetry": "A′", "allowed_in": "Raman and infrared", "gruneisen_parameter": 0.5, "slope_cm-1_per_GPa": 0.6, "kinetic_energy_and_motion": "Cd 65%"}, {"frequency_cm-1": 102, "symmetry": "A′", "allowed_in": "Raman and infrared", "gruneisen_parameter": 1.6, "slope_cm-1_per_GPa": 2.4, "kinetic_energy_and_motion": "Cu 69%, Te 19%"}, {"frequency_cm-1": 107, "symmetry": "A″", "allowed_in": "Raman and infrared", "gruneisen_parameter": 2.2, "slope_cm-1_per_GPa": 3.3, "kinetic_energy_and_motion": "Cu 88%"}, {"frequency_cm-1": 138, "symmetry": "A′", "allowed_in": "Raman and infrared", "gruneisen_parameter": 1.9, "slope_cm-1_per_GPa": 3.6, "kinetic_energy_and_motion": "Cu 71%, Te 20%"}, {"frequency_cm-1": 155, "symmetry": "A′", "allowed_in": "Raman and infrared", "gruneisen_parameter": 1.5, "slope_cm-1_per_GPa": 3.4, "kinetic_energy_and_motion": "Cd 40%, Te 38%"}, {"frequency_cm-1": 159, "symmetry": "A″", "allowed_in": "Raman and infrared", "gruneisen_parameter": 2.1, "slope_cm-1_per_GPa": 4.8, "kinetic_energy_and_motion": "Cu 51%, Te 32%"}, {"frequency_cm-1": 185, "symmetry": "A″", "allowed_in": "Raman and infrared", "gruneisen_parameter": 1.71, "slope_cm-1_per_GPa": 4.4, "kinetic_energy_and_motion": "S 37%, Te 23%, Si 18%"}, {"frequency_cm-1": 187, "symmetry": "A′", "allowed_in": "Raman and infrared", "gruneisen_parameter": 1.94, "slope_cm-1_per_GPa": 5.1, "kinetic_energy_and_motion": "S 35%, Cu 25%, Te 23%"}, {"frequency_cm-1": 245, "symmetry": "A′", "allowed_in": "Raman and infrared", "gruneisen_parameter": 2.59, "slope_cm-1_per_GPa": 8.9, "kinetic_energy_and_motion": "S 73%"}, {"frequency_cm-1": 248, "symmetry": "A″", "allowed_in": "Raman and infrared", "gruneisen_parameter": 1.74, "slope_cm-1_per_GPa": 6.0, "kinetic_energy_and_motion": "S 87%"}, {"frequency_cm-1": 257, "symmetry": "A″", "allowed_in": "Raman and infrared", "gruneisen_parameter": 1.76, "slope_cm-1_per_GPa": 6.4, "kinetic_energy_and_motion": "S 93%"}, {"frequency_cm-1": 275, "symmetry": "A′", "allowed_in": "Raman and infrared", "gruneisen_parameter": 1.44, "slope_cm-1_per_GPa": 5.5, "kinetic_energy_and_motion": "S 83%"}, {"frequency_cm-1": 280, "symmetry": "A′", "allowed_in": "Raman and infrared", "gruneisen_parameter": 1.18, "slope_cm-1_per_GPa": 4.6, "kinetic_energy_and_motion": "S 89%"}, {"frequency_cm-1": 281, "symmetry": "A″", "allowed_in": "Raman and infrared", "gruneisen_parameter": 1.87, "slope_cm-1_per_GPa": 7.4, "kinetic_energy_and_motion": "S 90%"}, {"frequency_cm-1": 322, "symmetry": "A′", "allowed_in": "Raman and infrared", "gruneisen_parameter": 1.04, "slope_cm-1_per_GPa": 4.7, "kinetic_energy_and_motion": "S 72%, Si 22%"}, {"frequency_cm-1": 417, "symmetry": "A′", "allowed_in": "Raman and infrared", "gruneisen_parameter": 1.16, "slope_cm-1_per_GPa": 6.8, "kinetic_energy_and_motion": "Si 60%, S 37%; stretches Si–S"}, {"frequency_cm-1": 454, "symmetry": "A″", "allowed_in": "Raman and infrared", "gruneisen_parameter": 1.14, "slope_cm-1_per_GPa": 7.3, "kinetic_energy_and_motion": "Si 60%, S 40%; stretches Si–S"}, {"frequency_cm-1": 482, "symmetry": "A′", "allowed_in": "Raman and infrared", "gruneisen_parameter": 1.26, "slope_cm-1_per_GPa": 8.5, "kinetic_energy_and_motion": "Si 62%, S 37%; stretches Si–S"}], "bulk_modulus_GPa": 71, "percent_change_of_axes_for_1_percent_of_volume": {"a": 0.3, "b": 0.31, "c": 0.37}}, "ground_state": {"method": "r²SCAN", "program": "dft", "energy_above_hull_meV_per_atom": 58, "magnetic_order": "none"}, "notes_on_the_results": {"notes": ["A separate calculation of its harmonic spectrum, by frozen waves, found no imaginary mode at its own wavevectors."]}, "run_times": {"this_property": ["r²SCAN relaxation in a fixed cell, 7 runs (8 atoms, 245 k-points): from 13 s (1 step) to 35 s (5 steps) on 16 vCPUs (AMD EPYC), summing to 2.5 min.", "r²SCAN DFPT Γ-point phonons with their ground state, 4 runs (8 atoms): from 15 s (128 k-points) to 93 s (576 k-points) on 16 vCPUs, summing to 3.2 min.", "Together these used 91 vCPU-minutes."]}}